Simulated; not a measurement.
{"material": "amorphous Al₆₅Si₃₅ oxynitride with 25% N", "family": "silicate glasses and oxynitrides", "design": {"base": "Si", "second": "Al", "second_percent": 65, "third": null, "third_percent": 0, "fourth": null, "fourth_percent": 0, "nitrogen": 25}, "nominal_atomic_percent": {"Al": 26.12, "N": 14.96, "O": 44.87, "Si": 14.06}, "method": "One cell of this glass, which learned potentials quenched from the melt and DFT then relaxed. One cell's values scatter about the glass's. Springs kept the hot anions from pairing. So fast a quench leaves more disorder than a real glass has, and the composition may really crystallise or unmix. VASP then calculated the cells in r²SCAN+rVV10 at one k-point, without spin. A cell counts as relaxed if no force is over 0.15 eV/Å. A learned potential proposes how the ions follow a strain or a field, and directions in which it slides are pinned. That can leave one cell's modulus a fifth too high. The moduli are Voigt's averages, an upper bound. Neighbours are counted within 1.32 times the cation's usual distance to its three nearest anions, and their means are over the cations. The mean bond length averages each kind of bond's median. The formation energy is from the elements' crystals and molecules, whose runs had their own cutoff and k-meshes, with no correction. The electrons' responses are plain r²SCAN's. The spectrum is of independent electrons on a finer mesh, with the empty bands raised by HSE06's shift. Tauc's line is fitted where α is 30,000 to 200,000 per cm, and no gap is given where it ends well below the cells' lowest transitions. The index is at 633 nm, from ε∞ in a finite field, with that spectrum's dispersion.", "check_against_measurements": {"summary": "Against measurements on dense films and bulk glasses of oxides and oxynitrides, this method's mean error, and its root-mean-square error in a change, were: density 1% low and 5% (45 cases); Young's modulus 18% low and 21% (29 cases); index 1% high and 3% (34 cases); dielectric constant κ 3% low and 37% (76 cases); Tauc gap 13% low and 23% (31 cases, and 1 with no value). Over amorphous materials of all sorts, they were 1% high and 2% for 50 bond lengths, and 1% high and 13% for 53 coordination numbers. No formation energy or thermal conductivity was compared.", "properties": {"density": {"bar": "met", "least_change_taken_as_resolved": "12%"}, "Young's modulus": {"bar": "missed, with an error in a change of 21% (23% among films), against a bar of 11% and 64% for predicting no change", "least_change_taken_as_resolved": "26%"}, "refractive index": {"bar": "missed, with an error in a change of 4.1% among films, against a bar of 3.5% and 19% for predicting no change", "least_change_taken_as_resolved": "7%"}, "dielectric constant κ": {"bar": "missed, with an error in a change of 37% (45% among films), against a bar of 15% and 90% for predicting no change", "least_change_taken_as_resolved": "45%"}, "Tauc gap": {"bar": "missed, with an error in a change of 23%, against a bar of 9% and 39% for predicting no change", "least_change_taken_as_resolved": "26%"}, "mean bond length": {"bar": "missed, with an error in a change of 2.7% among films, against a bar of 2% and 22% for predicting no change", "least_change_taken_as_resolved": "4%"}, "mean coordination number": {"bar": "missed, with an error in a change of 13% (15% among films), against a bar of 10% and 69% for predicting no change", "least_change_taken_as_resolved": "17%"}}}, "atoms_in_the_cell": {"Al": 27, "N": 15, "O": 46, "Si": 14}, "density_g_per_cm3": 2.947, "youngs_modulus_gpa": 150.745, "mean_coordination": 4.293, "mean_bond_length_angstrom": 1.775, "formation_energy_ev_per_atom": -2.588, "static_dielectric_constant": 8.042, "refractive_index": 1.736, "tauc_gap_ev": 5.018, "bulk_modulus_gpa": 112.823, "shear_modulus_gpa": 59.009, "electronic_dielectric_constant": 2.955, "hse06_gap_between_levels_at_gamma_ev": 4.123, "failures": [], "structure_from_the_learned_potential": {"cubic_cell_side_angstrom": 10.542, "positions_angstrom": {"Al": [[3.121, 6.855, 3.614], [0.259, 9.0, 2.252], [6.401, 10.233, 2.595], [0.808, 9.284, 7.667], [7.772, 2.155, 8.84], [8.595, 1.842, 3.671], [4.766, 7.475, 6.027], [10.159, 1.286, 9.252], [4.792, 4.361, 2.188], [3.737, 8.293, 8.573], [3.172, 10.458, 6.485], [7.945, 6.639, 5.845], [0.43, 0.987, 1.739], [5.718, 1.479, 5.579], [8.357, 0.825, 6.18], [0.652, 0.098, 4.929], [6.108, 9.236, 7.223], [0.892, 2.77, 6.52], [7.695, 5.216, 3.402], [8.321, 0.327, 0.743], [6.387, 8.903, 10.379], [9.928, 8.669, 9.973], [10.057, 6.49, 7.581], [9.725, 3.872, 2.272], [2.025, 4.64, 2.288], [0.521, 4.931, 5.032], [5.268, 1.579, 0.327]], "N": [[1.13, 10.477, 3.062], [4.332, 2.53, 4.6], [4.751, 7.313, 4.263], [6.184, 5.679, 2.352], [8.704, 1.782, 10.31], [3.464, 4.906, 3.398], [2.78, 8.352, 2.474], [9.916, 3.528, 5.761], [0.53, 9.089, 5.866], [9.904, 6.499, 5.737], [3.697, 1.755, 9.956], [7.516, 5.075, 10.236], [1.994, 3.972, 5.679], [7.43, 2.244, 5.416], [3.851, 6.778, 7.493]], "O": [[8.296, 6.21, 7.752], [7.582, 4.926, 5.361], [2.132, 6.109, 1.353], [5.996, 2.078, 9.171], [4.613, 4.829, 5.89], [4.425, 1.293, 7.107], [4.521, 9.196, 6.497], [5.214, 2.497, 1.963], [7.846, 0.649, 2.504], [2.542, 9.545, 7.919], [0.516, 4.587, 3.191], [1.648, 6.723, 4.63], [0.83, 8.347, 0.683], [7.874, 3.681, 7.796], [9.475, 0.672, 4.827], [5.637, 0.558, 3.917], [8.862, 1.206, 7.778], [5.478, 9.136, 8.868], [5.986, 7.252, 0.1], [9.887, 10.178, 1.24], [9.31, 7.069, 10.442], [5.872, 5.289, 8.18], [8.089, 9.374, 10.239], [2.513, 3.023, 1.707], [8.171, 3.527, 3.136], [0.048, 10.166, 9.038], [6.606, 7.706, 6.467], [3.672, 0.511, 2.378], [6.379, 8.547, 2.405], [6.802, 0.046, 6.424], [0.414, 5.251, 8.304], [3.934, 3.727, 8.09], [2.03, 3.917, 9.968], [10.186, 8.027, 3.49], [1.048, 1.551, 0.183], [1.469, 1.075, 6.259], [4.86, 4.711, 0.455], [8.929, 5.504, 2.011], [7.534, 6.93, 4.077], [10.13, 4.392, 0.16], [6.052, 0.033, 0.789], [3.225, 7.984, 10.211], [10.054, 2.179, 2.542], [0.003, 7.909, 8.399], [3.016, 10.134, 4.741], [0.403, 2.715, 8.417]], "Si": [[2.394, 2.515, 0.163], [8.984, 5.639, 0.393], [4.406, 5.194, 7.477], [3.506, 4.023, 4.945], [0.303, 7.697, 4.939], [0.581, 4.104, 9.338], [6.111, 5.739, 0.551], [6.088, 7.218, 3.298], [2.326, 7.67, 0.939], [7.384, 5.126, 8.538], [8.277, 3.587, 6.017], [4.523, 1.621, 3.234], [4.421, 2.249, 8.484], [2.744, 9.91, 3.168]]}}, "structure_relaxed_by_dft": {"cubic_cell_side_angstrom": 10.522, "positions_angstrom": {"Al": [[3.111, 6.837, 3.603], [0.252, 8.983, 2.24], [6.396, 10.208, 2.584], [0.8, 9.282, 7.662], [7.752, 2.149, 8.824], [8.569, 1.837, 3.666], [4.752, 7.451, 6.016], [10.141, 1.298, 9.241], [4.786, 4.348, 2.181], [3.724, 8.284, 8.553], [3.161, 10.43, 6.466], [7.927, 6.631, 5.832], [0.426, 0.992, 1.744], [5.71, 1.464, 5.56], [8.34, 0.811, 6.17], [0.644, 0.1, 4.92], [6.092, 9.217, 7.214], [0.9, 2.765, 6.511], [7.669, 5.205, 3.404], [8.303, 0.341, 0.731], [6.37, 8.887, 10.364], [9.899, 8.67, 9.962], [10.044, 6.479, 7.567], [9.703, 3.869, 2.286], [2.023, 4.627, 2.287], [0.535, 4.927, 5.03], [5.256, 1.572, 0.327]], "N": [[1.13, 10.456, 3.061], [4.335, 2.523, 4.593], [4.739, 7.309, 4.248], [6.167, 5.676, 2.336], [8.69, 1.799, 10.294], [3.468, 4.898, 3.393], [2.771, 8.332, 2.466], [9.909, 3.536, 5.768], [0.524, 9.07, 5.861], [9.88, 6.481, 5.722], [3.684, 1.732, 9.937], [7.51, 5.049, 10.221], [2.002, 3.963, 5.678], [7.42, 2.238, 5.406], [3.818, 6.764, 7.478]], "O": [[8.289, 6.188, 7.737], [7.562, 4.921, 5.346], [2.138, 6.087, 1.345], [5.982, 2.063, 9.149], [4.618, 4.822, 5.881], [4.411, 1.277, 7.089], [4.505, 9.164, 6.497], [5.209, 2.494, 1.952], [7.83, 0.653, 2.491], [2.533, 9.532, 7.908], [0.52, 4.582, 3.194], [1.643, 6.702, 4.628], [0.825, 8.332, 0.675], [7.849, 3.669, 7.778], [9.453, 0.668, 4.813], [5.625, 0.544, 3.903], [8.844, 1.2, 7.767], [5.455, 9.132, 8.858], [5.977, 7.229, 0.072], [9.865, 10.165, 1.237], [9.282, 7.068, 10.432], [5.853, 5.283, 8.173], [8.073, 9.364, 10.211], [2.512, 3.008, 1.713], [8.144, 3.52, 3.138], [0.06, 10.163, 9.035], [6.591, 7.684, 6.465], [3.662, 0.512, 2.355], [6.371, 8.525, 2.37], [6.782, 0.037, 6.4], [0.445, 5.269, 8.302], [3.927, 3.709, 8.069], [2.045, 3.912, 9.952], [10.166, 8.009, 3.479], [1.038, 1.554, 0.186], [1.478, 1.066, 6.248], [4.852, 4.684, 0.442], [8.907, 5.493, 2.015], [7.519, 6.93, 4.069], [10.128, 4.393, 0.16], [6.042, 0.031, 0.783], [3.221, 7.972, 10.189], [10.042, 2.18, 2.559], [10.498, 7.912, 8.38], [3.038, 10.119, 4.723], [0.417, 2.715, 8.402]], "Si": [[2.392, 2.505, 0.168], [8.972, 5.633, 0.398], [4.386, 5.187, 7.469], [3.509, 4.013, 4.936], [0.298, 7.681, 4.933], [0.597, 4.105, 9.322], [6.1, 5.721, 0.535], [6.074, 7.21, 3.285], [2.318, 7.652, 0.932], [7.366, 5.113, 8.524], [8.268, 3.582, 6.002], [4.511, 1.614, 3.227], [4.407, 2.231, 8.469], [2.741, 9.888, 3.158]]}}, "run_times": ["melt and quench on the learned potential PET-MAD-S 1.6 (with VASP's single points, to correct its pressure), 6 runs (97 to 102 atoms): 2,917 to 7,733 s each on 4 vCPUs (AMD EPYC, Intel Xeon).", "r²SCAN+rVV10 relaxation in VASP, 6 runs (97 to 102 atoms): 268 to 480 s each on 16 vCPUs (AMD EPYC).", "r²SCAN response to a field in VASP, 4 runs (97 to 102 atoms): 329 to 1,133 s each on 16 vCPUs (AMD EPYC, Intel Xeon).", "r²SCAN+rVV10 force constants in VASP, 4 runs (97 to 102 atoms): 295 to 865 s each on 16 vCPUs (AMD EPYC, Intel Xeon).", "r²SCAN+rVV10 elastic constants in VASP, 6 runs (97 to 102 atoms): 482 to 789 s each on 16 vCPUs (AMD EPYC, Intel Xeon).", "HSE06 levels in VASP, 4 runs (97 to 102 atoms): 80 to 157 s each on 16 vCPUs (AMD EPYC, Intel Xeon).", "r²SCAN optical spectrum in VASP, 4 runs (97 to 102 atoms): 355 to 899 s each on 16 vCPUs (AMD EPYC)."]}